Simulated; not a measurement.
{"formula": "Li3UTe4", "space_group": "P2/c", "property": "effective masses", "method": {"name": "r²SCAN+rVV10 without spin–orbit coupling or phonons, as the bare bands' conductivity masses, averaged over each edge's carriers at 300 K", "program": "The DFT code and BoltzTraP2 26.3.1"}, "notes": ["A carrier's mass is the harmonic mean over directions.", "The distance to the next band is the least at one k-point, among the states within 0.1 eV of the edge.", "The moments are held in their order, which a real crystal may have lost at 300 K. Another order, even of nearly the same energy, can halve or double a heavy mass.", "In reality an actinide's 5f bands are much changed by spin–orbit coupling and by correlation, which are left out, so the figures for any edge that is made of them are only a rough guide.", "The remaining notes are on the crystal's structure and ground state.", "A partly filled 5f shell has several states in r²SCAN, and a calculation can end in one that is up to 0.1 eV per atom above the lowest, with another gap and another ranking of the magnetic orders.", "The ground state's moments on uranium are the spins alone, without the orbital moments that spin–orbit coupling brings. The real moments on uranium, and their order, may be quite different, or they may vanish.", "With moments on an open 5f shell, the gap in r²SCAN+rVV10 was typically one to two thirds of HSE06's in our tests, both without spin–orbit coupling, which may narrow them.", "r²SCAN+rVV10 can choose the wrong magnetic order, or give one to a crystal that really has none."], "caution": "Some of these results are doubtful; see the notes after them.", "values": {"electron_mass_mₑ": 7.6, "electron_masses_by_direction_mₑ": {"at 3° from c": 3.6, "along b": 17, "at 3° from the normal to the bc plane": 18}, "electron_density_of_states_mass_mₑ": 9.5, "effective_density_of_conduction_states_at_300_K_per_cm3": 7.4e+20, "distance_to_the_next_conduction_band_of_its_spin_eV": 0.0, "hole_mass_mₑ": 0.82, "hole_masses_by_direction_mₑ": {"along [101]": 0.53, "along b": 0.59, "along [10−1]": 16}, "hole_density_of_states_mass_mₑ": 2.4, "effective_density_of_valence_states_at_300_K_per_cm3": 9.4e+19, "distance_to_the_next_valence_band_of_its_spin_eV": 0.0}, "structure": {"cell": {"a": 7.314, "b": 8.528, "c": 7.408, "beta": 110.04}, "sites": [["Li", "2e", 0, 0.1175, 0.25], ["Li", "2e", 0, 0.6364, 0.25], ["Li", "2f", 0.5, 0.8843, 0.25], ["U", "2f", 0.5, 0.3579, 0.25], ["Te", "4g", 0.243, 0.124, 0.0045], ["Te", "4g", 0.2548, 0.3822, 0.501]], "relaxed_in": "r²SCAN+rVV10", "starting_structure": "a calculated one from the Alexandria database"}, "ground_state": {"method": "r²SCAN+rVV10", "program": "dft", "energy_above_hull_meV_per_atom": 70, "magnetic_order": "antiferromagnetic", "kind_of_order_is_decided_in_this_method": false}, "notes_on_the_results": {"notes": ["The magnetic cell is twice as large as the crystal's primitive cell. That folds the bands, so the next band can be the same one, brought from another wavevector.", "A check of the slopes at some points suggests that the interpolation makes the electrons about 9% too heavy.", "The remaining notes are on the crystal's structure and ground state.", "The ground state's band edges weren't searched for again with spin–orbit coupling, so its gap with that may be too wide.", "Its orders lie further apart than couplings of spins could put them, mostly by their fillings of the 5f orbitals, so the order is in doubt."], "on_the_method": {"known_error": "We have no test on magnets or on bands as narrow as its electrons', whose masses depend strongly on the functional, and whose real carriers often hop as small polarons."}}, "run_times": {"this_property": ["r²SCAN+rVV10 single point with band energies, 7 runs (32 atoms, 45 k-points, spin-polarised): from 41 s (bands at 2 k-points) to 9.0 min (bands at 320 k-points) on 16 vCPUs (Intel Xeon), summing to 36 min.", "BoltzTraP2, band interpolation and Boltzmann transport (32 atoms, 24 bands, 684 irreducible k-points): 22 s on 4 vCPUs (AMD EPYC).", "Together these used 9.5 vCPU-hours."]}}